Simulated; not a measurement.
{"formula": "BaSrMgSbAs", "space_group": "Cmc2_1", "property": "band gap", "method": {"name": "HSE06, without phonons or spin–orbit coupling, but for the values that name the coupling", "program": "dft", "known_error": "In our tests on 150 semiconductors to which it gave 1 to 4 eV, HSE06 missed the measured gap by 0.3 eV on average, and was up to about 1 eV too narrow in ionic ones."}, "notes": ["The change that spin–orbit coupling makes to the gap is from HSE06 made self-consistent with it.", "In our tests on 16 gaps under 4 eV, HSE06 with the coupling was 0.2 eV narrower than measured on average, and it can be 1 eV narrower in an ionic crystal."], "structure": {"cell": {"a": 4.587, "b": 16.967, "c": 8.522}, "sites": [["Ba", "4a", 0, 0.0499, 0], ["Sr", "4a", 0, 0.2108, 0.3582], ["Mg", "4a", 0, 0.4008, 0.1473], ["Sb", "4a", 0, 0.4358, 0.8065], ["As", "4a", 0, 0.1755, 0.7173]], "relaxed_in": "r²SCAN+rVV10", "starting_structure": "a calculated one from the Open Quantum Materials Database"}, "values": {"band_gap_eV": 1.25, "gap_type": "direct", "valence_top_at": "Γ", "conduction_bottom_at": "Γ", "least_direct_gap_eV": 1.25, "band_gap_with_spin_orbit_eV": 1.17, "least_direct_gap_with_spin_orbit_eV": 1.17}, "ground_state": {"method": "r²SCAN+rVV10", "program": "dft", "energy_above_hull_meV_per_atom": 50, "band_gap_eV": 1.04, "band_gap_with_spin_orbit_eV": 0.98, "magnetic_order": "none"}, "run_times": {"this_property": ["HSE06 single point with band energies (10 atoms, 48 k-points, bands at 1 k-point): 51 s on 16 vCPUs (AMD EPYC).", "HSE06 single point (10 atoms, 12 k-points): 15 s on 16 vCPUs (AMD EPYC).", "HSE06+SOC single point (10 atoms, 12 k-points): 55 s on 16 vCPUs (AMD EPYC).", "Together these used 32 vCPU-minutes."]}}